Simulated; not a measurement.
{"formula": "Ni2PtAu", "space_group": "P4/nmm", "property": "Mössbauer parameters", "of": {"nucleus": "197Au"}, "method": {"name": "r²SCAN", "program": "dft", "known_error": "Those of linear gold(I) were 11 to 38% too small, and those of square-planar gold(III) up to 1.9 mm/s off, most of all where the measured one is near zero. These runs use the DFT code's usual PAW data, as the ground state did."}, "notes": ["The hyperfine field rests on the calculated magnetic order, leaves out its orbital and dipolar parts, which can be as large, and isn't given as a value. It has hardly been tested at this nucleus, and may be several times off.", "Spin–orbit coupling is left out, which can move the gradients at and beside Pt and Au. In our tests it moved some heavy elements' by next to nothing, and Bi's in Bi₂Se₃ by over half.", "The gradients are those of the magnetic state, whose order, uneven filling of the orbitals or slight distortion can give a site a gradient or an asymmetry that the structure's symmetry forbids.", "The remaining notes are on the crystal's structure and ground state.", "r²SCAN can give a metal moments that are too large, or that the real one lacks, and can choose the wrong order."], "caution": "The crystal's structure or ground state is in some doubt; see the notes after the results.", "values": {"sites": {"Au": {"isomer_shift_mm_per_s": null, "quadrupole_splitting_mm_per_s": 0.69, "Vzz_1e21_V_per_m2": 6.53, "asymmetry": 0, "Vzz_axis": "along c", "contact_hyperfine_field_T": null}}}, "structure": {"origin_choice": 2, "cell": {"a": 2.744, "c": 14.43}, "sites": [["Ni", "2c", 0.25, 0.25, 0.0503], ["Ni", "2c", 0.25, 0.25, 0.2913], ["Pt", "2c", 0.25, 0.25, 0.8282], ["Au", "2c", 0.25, 0.25, 0.5796]], "relaxed_in": "r²SCAN", "starting_structure": "a calculated one from the Alexandria database"}, "ground_state": {"method": "r²SCAN", "program": "dft", "energy_above_hull_meV_per_atom": 66, "magnetic_order": "ferromagnetic", "kind_of_order_is_decided_in_this_method": false}, "notes_on_the_results": {"notes": ["The parameters are for atoms at rest. Velocities are for the γ ray of 77.3 keV. The splitting has the sign of eQVzz, for the ground level's tabulated quadrupole moment Q of +547 mb (Stone, IAEA, INDC(NDS)-0833, 2021).", "At Au the isomer shift comes out as +0.93 mm/s.", "At Au the calculation gives a contact hyperfine field of −37.4 T, counted as positive along the crystal's net spin moment.", "By Löwdin's projections in the DFT code, Au's d orbitals hold 9.74 electrons, and dxy + dx²−y² − (dxz + dyz)/2 − dz² is −0.01, with z along the axis of Vzz. These counts move charge from anions to cations, so they compare only between sites with like neighbours, and to about 0.03 electron. A positive imbalance makes Vzz more positive, but uneven p orbitals, which aren't counted, often outweigh it.", "The isomer shift is against a source in Pt, from the density at the nucleus by a straight line that is fitted to the measured shifts of 12 sites. It misses those by nearly a fifth of their range, so the shift isn't given as a value.", "The remaining notes are on the crystal's structure and ground state.", "The magnetic order is undecided, since the lowest states are too close to rank with confidence."]}, "run_times": {"this_property": ["r²SCAN single point with electric field gradients (8 atoms, 3,528 k-points, spin-polarised): 76 s on 16 vCPUs (Intel Xeon).", "r²SCAN single point with electric field gradients on a coarser k-mesh as a check (8 atoms, 1,734 k-points, spin-polarised): 89 s on 4 vCPUs (Intel Xeon).", "r²SCAN single point (8 atoms, 784 k-points, spin-polarised): 2.1 min on 4 vCPUs (AMD EPYC).", "Together these used 35 vCPU-minutes."]}}